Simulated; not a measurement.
{"property": "capture of carriers at a defect's level", "host": "wurtzite GaN", "formula": "GaN", "space_group": "P6_3mc", "defect": "Fe on a site of Ga next to P on a site of N", "symbol": "Fe_Ga–P_N", "level": "(+1/0)", "series": ["Capture at the levels of Fe_Ga–P_N in wurtzite GaN", "Capture at the (+1/0) level of Fe_Ga in wurtzite GaN, alone and with a neighbouring defect", "Capture at the (+1/0) level of P_N in wurtzite GaN, alone and with a neighbouring defect"], "method": "Every value is calculated by DFT, and not measured, in our plane-wave PAW DFT code. Each is under its method's name: the screened hybrid HSE06; DD-r²SCAN, which is r²SCAN with a share of 1/ε∞ = 0.184 of unscreened exact exchange; the middle-range hybrid HISS; or plain r²SCAN, whose gap is too narrow. The cell has 156 sites, on r²SCAN's lattice, with one mean-value k-point and smooth cutoffs centred on 480 eV (HSE06 and HISS) and 510 eV (DD-r²SCAN and r²SCAN). Each charge's start came from a search of many sites, shapes and spins in r²SCAN and HSE06, on an earlier build. HSE06 relaxed those starts. To find two states that a downhill path joins, one charge's structure is then given the other charge and relaxed. Each method relaxed both states at those spins, and followed each along the line through the minima, with closed shells kept unpolarised. Lower electronic states were searched for at both minima's structures, and not at the other points. The points take a looser SCF tolerance than the default, which moved a test's energy by under 0.2 meV. Where the carrier leaves its orbital on the defect, the difference of the two curves is extended as a straight line. Levels have Kumagai and Oba's correction (Phys. Rev. B 89, 195205), and count from that method's own band edges. The ions beyond the cell are added, as a second vibration that a point charge displaces, to the relaxation energies, Huang–Rhys factors, light, barriers and cross-sections. Cross-sections follow Alkauskas, Yan and Van de Walle (Phys. Rev. B 90, 075202), on each method's anharmonic curves. All take HSE06's electron–phonon coupling with the bands within 26 meV of the edge, uncorrected for the cell's charge, and a point charge's Sommerfeld factor at HSE06's harmonic mean mass. That analysis is by our own code. There is no spin–orbit coupling, dispersion term, vibrational entropy or narrowing of the gap by vibrations.", "lab_check": {"result": "This kind missed most of the marks that were set before it was compared with measurements. Only its levels passed. The figures are HSE06's, mostly for Si, Ge and GaN, and no gate oxide or silicon nitride was checked.", "levels": "Passed in HSE06 and DD-r²SCAN, and missed in the other two. 55 of 57 were found, and missed by 0.13 eV on average (10% of the gap), and by up to 0.67. DD-r²SCAN's missed by 0.13, HISS's by 0.18 and r²SCAN's by 0.28. Differences within a host missed by 0.14 eV, which is 90% of their mean size, though those over 0.2 eV had the right sign in 93% of pairs. The only three in oxides (Ga₂O₃ and ZnO) were all about 0.4 eV too shallow (34 to 71% of their depth). HSE06's gaps of GaN and AlN are 8% too narrow, and the other hybrids' 5 to 16% too wide. Oxides' gaps may be further off.", "relaxation_energies": "Missed. 20 were too large by 0.17 eV on average (53% of the measured mean), as an offset and not a factor, and the other hybrids' were larger still. In GaN about 0.07 eV of that comes from how the measured ones are defined. Changes within a host were good to 28%, and those over 0.1 eV had the right sign in 96% of pairs. Ten phonon energies were 37% too low, largely as they leave out the ions beyond the cell.", "light": "Missed. All 16 energies were too low, by 0.45 eV on average (17%; DD-r²SCAN's missed by 12% and HISS's by 11%) and by up to 1.3 in ZnO, though changes over 0.2 eV within a host all had the right sign. Ten widths in GaN were within 11% on average, but their order was unreliable.", "cross_sections": "Missed badly. 30 of 44 got a value. The 16 that release under three times their relaxation energy were off by a median factor of 10, and by up to 10⁵. The other 14 were off by a median factor of about 6,000, and by up to 10¹⁰ or more, nearly all too low, as were all 7 at attractive centres.", "barriers": "Missed. The cross-sections' own had a value for only 11, which missed by 0.02 eV on average, or as much as their size. Of the 16 classical barriers on the curves, 8 were under 0.1 eV, and the rest were 0.12 to 2.3 eV. So a high barrier or a small cross-section here doesn't show that the real capture is slow."}, "known_error": "A random sample, of 69 levels of 25 defects, was repeated in HSE06 in a cell about twice as large, at one k-point. In gaps over 2 eV the levels moved by 0.3% of the gap on average, the relaxation energies by 1.5% of their mean and the barriers by 5% of theirs. In narrower gaps those were 1.3%, 7% and 27%, the last mostly in a few cases. Cross-sections typically moved under twofold, but at worst by over 10⁵ (in Ge). By the later, fuller set of those repeats, about one in nine distances between the minima, and one in seven Huang–Rhys factors, moved by 10% or more. Searching 26 crossings in all coordinates changed their barriers by about 20% of their mean, and lowered 5 by over 0.1 eV. In a small cell, VASP's HSE06 repeated 172 sums of the two relaxation energies to 0.3% of their mean in the wider gaps, and to 0.5% in the narrower. In one more it ended in another electronic state, and was 55% higher. A barrier that rests on an extended curve is rough. Searching 61 defects again, with three times the random moves, found a lower state at 7 of their 183 stable charges (4%).", "definitions": "Q is the mass-weighted distance along the straight line from the higher charge's minimum (x = 0) to the lower's (x = 1). A charge's relaxation energy is its energy at the other's structure above its own minimum. Its phonon energy is from the cell's curvature along Q about that minimum, and its Huang–Rhys factor counts the phonons in its relaxation. A barrier on the curves is the least classical energy at which the two states meet, with the carrier at its band's edge. Tunnelling or a crossing off the line can make a real activation energy far lower, and a repulsive centre's field adds to it. Marcus's is (released − λ)²/4λ, for the mean relaxation energy λ, where the two are within twofold. A capture is inverted if it releases more than the final charge's relaxation energy. Light's energies are vertical ones, between the level and that band's edge. They're given where they lie in the gap and both charges keep the carrier on the defect, and don't show that it glows. A width is at half height, for a Gaussian. It takes one vibration along the line for all those in the cell, and so is narrower than they would give wherever soft and stiff ones both take part. A cross-section is for direct capture by many phonons alone, into one final structure, and is the coefficient over √(3kT/m), with the density-of-states mass. It leaves out capture through excited or hydrogen-like states, other vibrations, Auger capture and light, so a real one can be far larger. The carrier is taken to be in its band, though many oxides trap holes by themselves. A host's atom between the sites, with an empty site beside it, has sometimes just swung aside by about 1 Å, with its bonds whole. A small v is a vacancy.", "band_gap_eV": {"HSE06": 3.21, "DD-r²SCAN": 3.69, "HISS": 4.06, "r²SCAN": 2.36}, "level_above_valence_band_eV": {"HSE06": 0.93, "DD-r²SCAN": 1.08, "HISS": 1.06, "r²SCAN": 0.76}, "distance_between_the_minima_u½Å": {"HSE06": 1.21, "DD-r²SCAN": 1.18, "HISS": 1.22, "r²SCAN": 1.13}, "longest_move_of_an_atom_Å": {"HSE06": 0.07, "DD-r²SCAN": 0.06, "HISS": 0.06, "r²SCAN": 0.08}, "part_of_each_relaxation_energy_from_ions_beyond_the_cell_eV": 0.14, "states": [{"charge": 1, "net_spin_μB": 4, "structure_in_HSE06": "One P lies on a 4-fold site of N, with 1 Fe at 2.22 Å and 3 Ga at 2.26 Å. One Fe lies 0.43 Å from a 4-fold site of Ga, with 3 N at 1.91 Å and 1 P at 2.22 Å. Those two atoms are 2.22 Å apart.", "relaxation_energy_eV": {"HSE06": 0.42, "DD-r²SCAN": 0.42, "HISS": 0.46, "r²SCAN": 0.39}, "phonon_energy_meV": {"HSE06": 40, "DD-r²SCAN": 41, "HISS": 42, "r²SCAN": 41}, "Huang_Rhys_factor": {"HSE06": 8.6, "DD-r²SCAN": 8.4, "HISS": 9.0, "r²SCAN": 7.7}}, {"charge": 0, "net_spin_μB": 5, "structure_in_HSE06": "One P lies on a 4-fold site of N, with 3 Ga at 2.22 Å and 1 Fe at 2.25 Å. One Fe lies 0.39 Å from a 4-fold site of Ga, with 3 N at 1.95 Å and 1 P at 2.25 Å. Those two atoms are 2.25 Å apart.", "relaxation_energy_eV": {"HSE06": 0.45, "DD-r²SCAN": 0.45, "HISS": 0.48, "r²SCAN": 0.42}, "phonon_energy_meV": {"HSE06": 42, "DD-r²SCAN": 43, "HISS": 44, "r²SCAN": 43}, "Huang_Rhys_factor": {"HSE06": 8.9, "DD-r²SCAN": 8.6, "HISS": 9.2, "r²SCAN": 8.1}}], "electron_capture": {"reaction": "Fe_Ga–P_N(+1) + e⁻ → Fe_Ga–P_N(0)", "centre": "attractive", "energy_released_eV": {"HSE06": 2.28, "DD-r²SCAN": 2.61, "HISS": 2.99, "r²SCAN": 1.61}, "barrier_on_the_curves_eV": {"HISS": "over 2.5"}, "Marcus's_barrier_eV": {"HSE06": 1.95, "DD-r²SCAN": "over 2.5", "HISS": "over 2.5", "r²SCAN": 0.88}, "emitted_light_eV": {"HSE06": 1.83, "DD-r²SCAN": 2.16, "HISS": 2.52, "r²SCAN": 1.19}, "its_width_at_0_K_eV": {"HSE06": 0.38, "DD-r²SCAN": 0.38, "HISS": 0.39, "r²SCAN": 0.38}, "absorbed_light_that_frees_the_carrier_eV": {"HSE06": 2.7, "DD-r²SCAN": 3.03, "HISS": 3.45, "r²SCAN": 2.0}, "doubts_on_the_cross_section": "In HSE06 the capture releases over three times its relaxation energy, where one vibration gives far too little, and other routes usually take over. The coupling along the line is very weak, as it is where symmetry forbids it, so other vibrations, or a band just past the edge, may carry the capture. An attractive centre often captures much faster through its hydrogen-like states.", "direct_multiphonon_cross_section_at_300_K_cm²": {"HSE06": "under 1e-24", "DD-r²SCAN": "under 1e-24", "HISS": "under 1e-24", "r²SCAN": 2.2e-22}, "in_HSE06": {"coupling_eV_per_u½Å": 0.0021, "coupling_taken_at": "Fe_Ga–P_N(0)", "Sommerfeld_factor_at_300_K": 7.4}}, "hole_capture": {"reaction": "Fe_Ga–P_N(0) + h⁺ → Fe_Ga–P_N(+1)", "centre": "neutral", "energy_released_eV": {"HSE06": 0.93, "DD-r²SCAN": 1.08, "HISS": 1.06, "r²SCAN": 0.76}, "barrier_rests_on_an_extended_curve_in": "DD-r²SCAN", "barrier_on_the_curves_eV": {"r²SCAN": 0.09}, "Marcus's_barrier_eV": {"HSE06": 0.14, "DD-r²SCAN": 0.24, "HISS": 0.19, "r²SCAN": 0.07}, "emitted_light_eV": {"HSE06": 0.51, "DD-r²SCAN": 0.66, "HISS": 0.61, "r²SCAN": 0.36}, "its_width_at_0_K_eV": {"HSE06": 0.36, "DD-r²SCAN": 0.36, "HISS": 0.38}, "absorbed_light_that_frees_the_carrier_eV": {"HSE06": 1.38, "DD-r²SCAN": 1.53, "HISS": 1.54, "r²SCAN": 1.18}, "doubts_on_the_cross_section": "The coupling along the line is very weak, as it is where symmetry forbids it, so other vibrations, or a band just past the edge, may carry the capture. With the coupling at Fe_Ga–P_N(0) instead, HSE06 gives 5.6e-21 cm².", "direct_multiphonon_cross_section_at_300_K_cm²": {"HSE06": 3.1e-19, "DD-r²SCAN": 4.1e-20, "HISS": 1.1e-19, "r²SCAN": 1.1e-18}, "its_range_among_the_hybrids_in_decades": 0.9, "in_HSE06": {"coupling_eV_per_u½Å": 0.0011, "coupling_taken_at": "Fe_Ga–P_N(+1)", "Sommerfeld_factor_at_300_K": 1.0, "coefficient_at_300_K_cm³_per_s": 3.1e-12, "cross_section_cm²": {"150 K": 2.8e-19, "450 K": 4.2e-19}, "its_activation_energy_near_300_K_eV": 0.01}}, "agreement_between_methods": {"the_level_lies": {"in the gap's lower half": "HSE06, DD-r²SCAN, HISS and r²SCAN"}, "the_lower_barrier_on_the_curves_is": {"the hole's": "HSE06, DD-r²SCAN, HISS and r²SCAN"}, "the_electron's_capture_is": {"inverted": "HSE06, DD-r²SCAN, HISS and r²SCAN"}, "the_hole's_capture_is": {"inverted": "HSE06, DD-r²SCAN, HISS and r²SCAN"}, "range_of_λ_among_the_hybrids_as_percent_of_its_mean": 7}, "atoms_in_HSE06": {"orbital_that_takes_the_carrier": "By Löwdin's projections at x = 0.5 and one k-point, which can make like atoms differ, it has 47% on P1 (mostly p), 12% on Fe1 (mostly d), 6% on N1 (mostly p), 6% on N3 (mostly p) and 6% on N2 (mostly p), and 3% on the half of the atoms that is furthest from the defect.", "bonds_and_near_distances_that_change_most_Å_from_+1_to_0": ["Ga1–P1 2.263 → 2.216", "Ga3–P1 2.264 → 2.216", "Ga2–P1 2.263 → 2.216", "Ga4–N1 1.983 → 1.940", "Ga5–N3 1.982 → 1.939", "Ga6–N2 1.983 → 1.939"], "columns": "atom | place at x = 0, in Å from the defect's middle | move to x = 1, in Å | moments at x = 0 and 1, in μB | Bader charges likewise", "nearest_atoms": ["P1 | 0.00 0.00 1.11 | 0.00 0.00 0.07 | -0.15 0.18 | -0.80 -1.09", "Fe1 | 0.00 0.00 -1.11 | 0.00 0.00 0.04 | 3.55 3.92 | 1.38 1.44", "N1 | -1.64 -0.94 -1.34 | -0.02 -0.01 -0.05 | 0.12 0.15 | -1.62 -1.67", "N2 | 1.64 -0.95 -1.34 | 0.03 -0.01 -0.05 | 0.12 0.16 | -1.62 -1.67", "N3 | 0.00 1.89 -1.34 | 0.00 0.03 -0.05 | 0.12 0.15 | -1.62 -1.67", "Ga1 | -1.82 -1.05 1.96 | 0.03 0.02 0.03 | 0.00 0.03 | 1.54 1.52", "Ga2 | 0.00 2.10 1.96 | 0.00 -0.04 0.03 | 0.00 0.03 | 1.54 1.52", "Ga3 | 1.82 -1.05 1.96 | -0.03 0.02 0.03 | 0.00 0.03 | 1.54 1.52"]}, "curves_in_HSE06": {"columns": "x | Q in u½Å | the cell's energy in eV above its own minimum, of Fe_Ga–P_N(+1) | of Fe_Ga–P_N(0). Brackets mark a point that the curve leaves out, as one charge's electrons are changing their state there or before it, and a dash one that wasn't obtained.", "points": ["-3.09 | -3.75 | 2.593 | 4.820", "-2.25 | -2.74 | 1.396 | 3.111", "-1.47 | -1.78 | 0.597 | 1.819", "-0.71 | -0.86 | 0.139 | 0.881", "0.00 | 0.00 | 0.000 | 0.306", "0.25 | 0.30 | 0.017 | 0.173", "0.50 | 0.61 | 0.070 | 0.077", "0.75 | 0.91 | 0.157 | 0.019", "1.00 | 1.21 | 0.280 | 0.000", "1.67 | 2.03 | 0.780 | 0.142", "2.38 | 2.89 | (1.554) | 0.603", "3.10 | 3.77 | (2.457) | 1.402", "3.86 | 4.68 | – | 2.602"]}, "host_crystal": {"primitive_cell_Å": ["3.1839 0.0000 0.0000", "-1.5920 2.7574 0.0000", "0.0000 0.0000 5.1846"], "supercell_matrix": [[3, -1, 1], [-2, -3, 2], [1, -2, -2]], "nearest_image_Å": 12.6, "means_over_directions_in_r²SCAN": {"optical_permittivity": 5.43, "static_permittivity": 9.95, "mean_longitudinal_optical_phonon_meV": 91}, "masses_of_one_band_and_valley_in_HSE06": {"electron": {"density_of_states": 0.2, "harmonic_mean": 0.2}, "hole": {"density_of_states": 1.4, "harmonic_mean": 0.51}}}, "run_times": ["HSE06 relaxation and search for lower electronic states in our DFT code, 3 runs (156 atoms): 32 to 42 s each on one H100.", "HSE06 in our DFT code: both charges' relaxations, the points of both curves, and the searches for lower electronic states (156 atoms): 339 s on one H100.", "HSE06 relaxation of the perfect supercell, and band edges in the primitive cell, in our DFT code (156 atoms): 19 s on one H200.", "HSE06 electron–phonon couplings with the band edges in our DFT code (156 atoms): 150 s on one H100.", "DD-r²SCAN in our DFT code: both charges' relaxations, the points of both curves, and the searches for lower electronic states (156 atoms): 287 s on one H100.", "DD-r²SCAN relaxation of the perfect supercell, and band edges in the primitive cell, in our DFT code (156 atoms): 17 s on one H200.", "HISS in our DFT code: both charges' relaxations, the points of both curves, and the searches for lower electronic states (156 atoms): 329 s on one H100.", "HISS relaxation of the perfect supercell, and band edges in the primitive cell, in our DFT code (156 atoms): 28 s on one H200.", "r²SCAN in our DFT code: both charges' relaxations, the points of both curves, and the searches for lower electronic states (156 atoms): 1,397 s on 32 vCPUs (Intel Xeon 6975P-C).", "r²SCAN relaxation of the perfect supercell, and band edges in the primitive cell, in our DFT code (156 atoms): 12 s on one H200."]}